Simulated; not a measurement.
{"formula": "SiP2O7", "space_group": "P-1", "property": "relaxed structure and formation energy", "method": {"name": "r²SCAN", "program": "dft", "known_error": "On oxides and halides in our tests, it missed measured formation enthalpies by 0.07 eV per atom and volumes by 1% on average. Its competing phases and elements may have used any of our builds. Put on one zero, their energies agreed within 0.13 meV per atom in nine of ten, but about one magnetic run in fifty ended in another state."}, "notes": ["A learned potential took the relaxation's first steps, and DFT finished it. No distortion of lower symmetry was looked for, except any that an order of spins or orbitals brings, so the crystal may be unstable against one.", "The hull is built from a list of measured and predicted phases of these elements, in the same method. Most of those were relaxed by a learned potential and then loosely by DFT, which in a few left the potential's cell as it was.", "A label such as Si1 counts that element's sites, in the structure's order.", "The gap in r²SCAN is typically 20 to 30% too narrow, by our tests."], "caution": "Some of these results are doubtful; see the notes after them.", "structure": {"cell": {"a": 4.571, "b": 6.609, "c": 7.523, "alpha": 91.23, "beta": 93.47, "gamma": 104.04}, "sites": [["Si", "1a", 0, 0, 0], ["Si", "1h", 0.5, 0.5, 0.5], ["P", "2i", 0.0093, 0.6367, 0.26], ["P", "2i", 0.3906, 0.7569, 0.8114], ["O", "2i", 0.11, 0.8296, 0.1542], ["O", "2i", 0.1745, 0.3358, 0.5841], ["O", "2i", 0.1933, 0.9088, 0.8286], ["O", "2i", 0.2062, 0.535, 0.8732], ["O", "2i", 0.2821, 0.5547, 0.3141], ["O", "2i", 0.3283, 0.1929, 0.0639], ["O", "2i", 0.4467, 0.7241, 0.6169]], "relaxed_in": "r²SCAN", "before_relaxation": {"source": "a guess, made by putting other elements into another crystal's structure, and relaxing or resizing it with learned potentials", "space_group": "P-1", "cell": {"a": 4.567, "b": 6.584, "c": 7.575, "alpha": 91.35, "beta": 93.21, "gamma": 104.2}, "sites": [["Si", "1a", 0, 0, 0], ["Si", "1h", 0.5, 0.5, 0.5], ["P", "2i", 0.0102, 0.6391, 0.2611], ["P", "2i", 0.3943, 0.7556, 0.8126], ["O", "2i", 0.1133, 0.8328, 0.1558], ["O", "2i", 0.1759, 0.3328, 0.5846], ["O", "2i", 0.2028, 0.9113, 0.8328], ["O", "2i", 0.2047, 0.533, 0.8722], ["O", "2i", 0.2803, 0.5553, 0.3165], ["O", "2i", 0.3225, 0.1988, 0.065], ["O", "2i", 0.4468, 0.7236, 0.6185]]}}, "values": {"formation_energy_eV_per_atom": -2.507, "energy_above_hull_meV_per_atom": 0, "cohesive_energy_eV_per_atom": 5.64, "band_gap_eV": 6.83, "gap_is_direct": false, "least_direct_gap_eV": 6.88, "density_g_per_cm3": 3.05, "volume_Å3_per_atom": 11.0, "magnetic_order": "none", "dimensions_of_bonding": 3, "is_polar": false, "nearest_neighbours_Å": {"P–O": 1.51, "Si–O": 1.75}, "neighbours": {"Si1 and Si2": "6 O at 1.75 to 1.78 Å [SiO₆ octahedron]", "P1 and P2": "4 O at 1.51 to 1.60 Å", "O1, O2, O3, O5, O6 and O7": "1 P at 1.51 to 1.52 Å and 1 Si at 1.75 to 1.78 Å (P–O–Si 131 to 146°)", "O4": "2 P at 1.60 Å (123° apart)"}, "lowest_mixture_of_other_formulas": [{"formula": "Si5O(PO4)6", "space_group": "R-3", "share_of_atoms": 0.72, "formation_energy_eV_per_atom": -2.603, "structure_is_from": "the Materials Project"}, {"formula": "P2O5", "space_group": "Pnma", "share_of_atoms": 0.28, "formation_energy_eV_per_atom": -2.118, "structure_is_from": "the Materials Project"}], "energy_above_that_mixture_meV_per_atom": -39}, "measured": ["Measured on SiP2O7 (AIII, monoclinic, P21/c): density 3.046 g/cm³ (single crystal, X-ray density, X-ray diffraction).", "Measured on SiP2O7 (P21/c): volume 11.01 Å³/atom (diffraction)."], "notes_on_the_results": {"notes": ["Through its 6 O, each Si shares corners with 6 P. Through its 4 O, each P shares corners with 3 Si and 1 P (P–O–P 123°).", "The formation energy is relative to diamond Si, black P (measured enthalpies usually start from red P or else from white P, which lies higher) and O₂ molecules.", "Another structure of this formula, a measured one (COD 8103663) in space group P2_1/c, lies 1 meV per atom below the crystal, which counts as a tie, and has nearly the same volume.", "The relaxed crystal is itself among the listed phases, one built by analogy with a form of GeP₂O₇.", "No moments survive from a start with parallel spins.", "The band gap is indirect, from the zone-boundary point k = (0, 0.5, −0.5) to Γ. The least direct gap lies at Γ. Here k is in the reciprocal axes of the conventional cell."]}, "run_times": {"relaxation_and_ground_state": ["The learned potential PET-MAD, first guess at the structure, which DFT may not use (20 atoms): 11 s on 4 vCPUs (AMD EPYC).", "r²SCAN single point, 2 runs (20 atoms): 9 s (48 k-points, spin-polarised) and 12 s (192 k-points) on 16 vCPUs (AMD EPYC).", "r²SCAN relaxation (20 atoms, 48 k-points, 6 steps): 7 s on 16 vCPUs (AMD EPYC).", "r²SCAN single point with band energies, 2 runs (20 atoms, 48 k-points): 8 s (bands at 30 k-points) and 15 s (bands at 173 k-points) on 16 vCPUs.", "Together these used 14 vCPU-minutes."]}}